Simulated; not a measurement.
{"formula": "GdFeO3", "space_group": "Pnma", "property": "the optical frequencies, with the atoms that move in each", "method": {"name": "lattice dynamics at Γ, starting from the crystal as relaxed in optB86b-vdW", "program": "VASP 6.6.1", "run_in": "optB86b-vdW", "as_run": ["VASP calculated the vibrations at Γ from displacements in optB86b-vdW, for the relaxed crystal, in its magnetic order and averaged over that order's domains."], "in_general": "The harmonic frequencies at the zone centre of the primitive cell are calculated in the ground state's own method and magnetic order, for a metal or an insulator. They leave out the longitudinal shift, anharmonicity and the rest of the zone, so they can't show that a crystal is stable. Against 15 or more crystals' measurements, r²SCAN's and HSE06's highest frequency was typically 2 or 3% off, more if soft. Our DFT code gives the force constants, or VASP the forces on displaced atoms, from which our own scripts take them. The scripts impose the crystal's symmetry and the acoustic sum rule, and find the modes."}, "notes": ["VASP calculated the vibrations at Γ from displacements in optB86b-vdW, for the relaxed crystal, in its magnetic order and averaged over that order's domains."], "values": {"lowest_optical_vibration_at_Γ_in_cm⁻¹": 75, "highest_vibration_at_Γ_without_the_longitudinal_shift_in_cm⁻¹": 559}, "structure": {"cell": {"a": 5.646, "b": 7.627, "c": 5.312}, "sites": [["Gd", "4c", 0.0686, 0.25, 0.4818], ["Fe", "4a", 0, 0, 0], ["O", "4c", 0.4662, 0.25, 0.604], ["O", "8d", 0.1967, 0.5535, 0.6945]], "relaxed_in": "optB86b-vdW", "starting_structure": "a measured one from the Crystallography Open Database"}, "notes_on_the_results": {"notes": ["Optical vibrations at Γ in cm⁻¹, each with the element that has the largest share of its kinetic energy: 75 (82% Gd), 83 (76% Gd), 92 (74% Gd), 103 (97% Gd), 106 (97% Gd), 124 (97% Gd), 133 (93% Gd), 136 (79% Fe), 141 (90% Gd), 149 (67% Fe), 153 (63% O), 153 (98% Gd), 163 (77% Fe), 167 (42% Fe), 167 (92% Fe), 191 (49% Fe), 202 (62% O), 208 (70% O), 209 (76% Fe), 245 (94% O), 246 (93% O), 255 (70% Fe), 264 (91% Fe), 264 (53% Fe), 272 (77% Fe), 275 (55% Fe), 283 (99% O), 300 (73% O), 304 (97% O), 307 (61% O), 311 (90% O), 318 (100% O), 318 (99% O), 320 (63% Fe), 323 (86% O), 335 (98% O), 346 (100% O), 356 (87% O), 357 (100% O), 366 (99% O), 389 (90% O), 389 (98% O), 440 (100% O), 457 (99% O), 459 (100% O), 459 (98% O), 459 (96% O), 466 (99% O), 485 (98% O), 486 (95% O), 498 (89% O), 504 (98% O), 507 (100% O), 512 (98% O), 517 (98% O), 527 (100% O), 559 (100% O). In a polar crystal these are the transverse frequencies.", "Each element's frequency in cm⁻¹, if one of its atoms moved in every primitive cell, all in step, with the other atoms held, as a root mean square over sites and directions: Gd 139, Fe 231 and O 388. The root mean square of all the frequencies at Γ, with the three acoustic ones as zero, is 324 cm⁻¹."]}, "run_times": {"this_calculation": ["VASP, optB86b-vdW forces in one displaced cell for Γ phonons, 30 runs (20 atoms, 180 k-points, spin-polarised): 41 min to 3.8 h each on 16 vCPUs, summing to 61 h."]}}